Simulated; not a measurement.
{"formula": "KLiYF5", "space_group": "P2_1/c", "property": "Bader charges", "method": {"name": "r²SCAN, with Bader's analysis of the density", "program": "our DFT code", "known_error": "In our tests on over 100 crystals, our DFT code's and VASP's mean charges of an element differed by 0.01 e in the median, and by about 0.3 e at most, in perchlorates, where our DFT code's match a calculation with all the electrons."}, "notes": ["A Bader charge is not an oxidation state: in a salt it's usually smaller, and in an alloy it also counts how the atoms share the space.", "Our own script averages the atoms' charges, and gives any maximum of the density on a bond between two like atoms of a non-metal or metalloid to those atoms.", "The remaining notes are on the crystal's structure and ground state.", "The gap of a halide in r²SCAN is typically 25 to 35% too narrow, by our tests."], "values": {"mean_charges_e": {"K": 0.9, "Li": 0.91, "Y": 2.4, "F": -0.84}, "mean_basin_volumes_Å3": {"K": 18.5, "Li": 3.1, "Y": 11.6, "F": 15.0}}, "structure": {"cell": {"a": 6.447, "b": 11.697, "c": 6.269, "beta": 113.58}, "sites": [["K", "4e", 0.0551, 0.1508, 0.0408], ["Li", "4e", 0.4394, 0.745, 0.5391], ["Y", "4e", 0.3176, 0.5026, 0.18], ["F", "4e", 0.044, 0.5095, 0.8249], ["F", "4e", 0.276, 0.6966, 0.2218], ["F", "4e", 0.2908, 0.175, 0.7834], ["F", "4e", 0.3345, 0.5331, 0.549], ["F", "4e", 0.4619, 0.1058, 0.4627]], "relaxed_in": "r²SCAN", "starting_structure": "a measured one from the Crystallography Open Database"}, "ground_state": {"method": "r²SCAN", "program": "our DFT code", "energy_above_hull_meV_per_atom": 0, "magnetic_order": "none"}, "run_times": {"this_property": ["Our DFT code, r²SCAN single point with Bader charges (32 atoms, 96 k-points): 18 s on 16 vCPUs (AMD EPYC)."]}}